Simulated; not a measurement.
{"compound": "V(S2CNEt2)3", "formula": "C15H30N3S6V", "g_per_mol": 495.7, "ligands_with_charges_guessed_from_their_bond_lengths": {"S2CNEt2": "CCN(CC)C(=S)[S-], bound by 2 S"}, "crystal": "The start is a measured structure (at 293 K, Zhu et al., 1997, doi:10.1107/S0108270196015065; COD 2006257). As it's used here, it's in P2_1/c and is made of molecules, with 4 C15H30N3S6V in a primitive cell.", "method": "Plane-wave PAW DFT in VASP 6.6.1, at 520 eV, without spin–orbit coupling. rev-vdW-DF2 relaxed the crystal, with its cell and in its starting symmetry unless a mode at Γ proved clearly unstable, and the free molecule. r²SCAN-D4, r²SCAN+rVV10 and, in all but the dearest crystals, PBE0-D4 are single points on those structures. The compound is taken to stay this crystal and to evaporate whole: melting, other crystal forms, the loss of a ligand and decomposition weren't calculated, so a value doesn't show that it can be sublimed. Each molecule is in a cube that keeps it over 9 Å from its images, with a dipole correction. The crystal's k-mesh is 2×2×1 for its energies, in a primitive cell of 10.1×13.5×17.0 Å, and repeats over at least 10.5 Å for its relaxation. PBE0's exact exchange is cut off at 7 Å in both phases. No larger or smaller molecule was tried in the vapour. Its vibrations weren't calculated, so it has no vapour pressure, and the crystal's stability is untested.", "known_errors": ["In a check against measurements, rev-vdW-DF2 met our marks for enthalpies and temperatures, but missed our mark for changes between like compounds. They're mostly halides, carbonyls, cyclopentadienyls and β-diketonates, with no amide or alkoxide. Some vibrations, single points and gases' shapes were redone after its first scores.", "On 69 measured crystals the enthalpy's mean error was 13% in rev-vdW-DF2, 13% in r²SCAN-D4, 19% in r²SCAN+rVV10 and 11% in PBE0-D4, with biases of +8%, +3%, +17% and +3%. Part of that is the measurements', as two of one compound differ by 13% on average, in the 39 that have several. In rev-vdW-DF2 the change between 92 like pairs was off by 14 kJ/mol (81% of its mean size), with the right sign in 40 of the 53 changes of 10 kJ/mol or more.", "On 29, the kelvins at which a measured pressure is reached were off by 8%, 12%, 8% and 12%, in that order of methods, and the pressures by a mean 1.0, 1.6, 1.0 and 1.7 powers of ten. For the 16 metal-organics, hypothetical packings included, log10 of the calculated pressure over the measured one averaged +1.2, +1.9, +0.1 and +2.4, and 9 M(acac)3's entropies of sublimation were 12 to 20% too high, which r²SCAN+rVV10's high enthalpies offset.", "Hypothetical packings were off by 24% in 25 enthalpies and 15% in 6 temperatures, in rev-vdW-DF2. The worst temperature, ZrBr4's, was off by -44%.", "A second DFT program, our DFT code, repeated 44 early crystals' static energies on the same structures. It differed by a mean 1.5% in r²SCAN+rVV10, but was always lower in rev-vdW-DF2: by 4 to 7% for compounds with carbon, and by up to 18% for halides.", "In small crystals, 680 eV (six tested) or finer grids (five) moved the static energies by 0.6% at most. Another 3 Å on the least vacuum and the mesh's least repeat (eleven) moved them by up to 0.3%, or 2% in SbI3. A larger cell for the vibrations moved six crystals' entropies by up to 1.6%, and their lowest optical modes by up to 7%, but in 39 whose first cell had forces of over 0.04 eV/Å it moved the entropy by up to 6%, and in 17 of those a low mode by 10 to 58%. ", "For a random 30 early molecules of over 35 atoms, a longer search of the gas's shapes, from another seed, gained at most 0.6 kJ/mol (0.3% of the static energy). "], "spin": {"net_unpaired_electrons": "2", "about": "The lowest that was found in r²SCAN, for the molecule in its starting shape. It's held in both phases, with the crystal's molecules parallel.", "others_in_kJ_per_mol_above_it": {"0": 138}}, "sublimation": [{"change": "V(S2CNEt2)3, crystal → V(S2CNEt2)3, gas", "static_energy_kJ_per_mol": {"rev-vdW-DF2": 207.4, "r²SCAN-D4": 183.4, "r²SCAN+rVV10": 206.9, "PBE0-D4": 181.7, "range": "25.7 kJ/mol, 13% of their mean size"}, "enthalpy_at_298_K_kJ_per_mol_guessed_as_2RT_less": {"rev-vdW-DF2": 202.4, "r²SCAN-D4": 178.4, "r²SCAN+rVV10": 201.9, "PBE0-D4": 176.8, "range": "25.6 kJ/mol, 13% of their mean size"}}], "parts_of_the_first_static_energy_kJ_per_mol": {"parting_the_rigid_molecules_in_rev-vdW-DF2": 223.5, "their_relaxing_in_the_gas_in_rev-vdW-DF2": -16.1, "the_D4_term_of_r²SCAN-D4": 110.3, "the_D4_term_of_PBE0-D4": 185.5}, "in_rev-vdW-DF2": {"mean_bonds_Å": {"measured": {"V–S": 2.434}, "relaxed_crystal": {"V–S": 2.434}, "gas": {"V–S": 2.429}}, "crystal": {"density_g_per_cm3": 1.45, "short_contacts_between_molecules_Å": {"S···H": 2.76, "C···H": 2.69, "N···H": 2.75}, "space_group": "P2_1/c", "hall_symbol": "-P 2ybc", "cell_Å_and_degrees": [13.531, 10.145, 17.019, 90.0, 103.583, 90.0], "fractional_sites": "V 0.7389 0.5350 0.6251; S 0.6404 0.7294 0.5720; S 0.8455 0.7227 0.6747; S 0.7943 0.4638 0.5068; S 0.8893 0.3941 0.6706; S 0.5896 0.3922 0.5813; S 0.6861 0.4645 0.7451; N 0.7475 0.9501 0.6241; N 0.9732 0.3342 0.5449; N 0.5262 0.2972 0.7090; C 0.7447 0.8186 0.6237; C 0.8967 0.3892 0.5713; C 0.5907 0.3751 0.6815; C 0.8349 0.0695 0.7491; C 0.6613 0.0700 0.4989; C 0.0833 0.1378 0.5916; C 0.9049 0.2105 0.4169; C 0.5884 0.1611 0.8323; C 0.3436 0.2886 0.6386; C 0.8393 0.0232 0.6648; C 0.6591 0.0306 0.5849; C 0.0650 0.2844 0.6013; C 0.9701 0.3251 0.4580; C 0.5294 0.2830 0.7954; C 0.4470 0.2211 0.6538; H 0.9089 0.1127 0.7787; H 0.8195 0.9863 0.7860; H 0.7764 0.1459 0.7466; H 0.7287 0.1304 0.4978; H 0.5937 0.1303 0.4731; H 0.6613 0.9824 0.4607; H 0.1498 0.1061 0.6385; H 0.0985 0.1149 0.5321; H 0.0175 0.0792 0.5988; H 0.9155 0.1963 0.3552; H 0.8236 0.2287 0.4125; H 0.9262 0.1185 0.4507; H 0.5809 0.1473 0.8949; H 0.6697 0.1705 0.8333; H 0.5585 0.0717 0.7981; H 0.2877 0.2307 0.5946; H 0.3473 0.3876 0.6130; H 0.3161 0.2968 0.6946; H 0.8460 0.1090 0.6265; H 0.9053 0.9585 0.6680; H 0.6599 0.1195 0.6223; H 0.5899 0.9739 0.5857; H 0.0577 0.3050 0.6630; H 0.1297 0.3424 0.5905; H 0.0492 0.3147 0.4526; H 0.9413 0.4193 0.4292; H 0.5632 0.3730 0.8266; H 0.4503 0.2767 0.8016; H 0.4432 0.1233 0.6814; H 0.4702 0.2081 0.5965"}, "gas": {"V(S2CNEt2)3": {"search": "The learned potential OrbMol-v2 relaxed 40 shaken starts, with any groups turned, and no other isomer tried. DFT relaxed the shape that it has in the crystal's start, and the potential's lowest. The second ended lower, by 3.3 kJ/mol.", "ligand_atoms_at_bonding_distance": "V has 6 S", "dipole_D_in_r²SCAN": 0.89, "structure_Å": "V -0.017 0.037 0.013; S 0.327 -0.755 -2.286; S -1.931 -1.308 -0.579; S -0.568 2.273 -0.728; S -0.984 1.146 1.933; S 2.364 0.353 0.242; S 0.840 -1.814 1.381; N -1.816 -2.153 -3.138; N -1.667 3.671 1.294; N 3.478 -1.507 1.848; C -1.214 -1.482 -2.137; C -1.138 2.507 0.883; C 2.363 -1.050 1.245; C -1.543 -1.159 -5.397; C -3.015 -4.231 -2.496; C -1.055 4.395 3.589; C -3.134 4.834 -0.337; C 3.154 -2.389 4.146; C 5.569 -1.395 0.514; C -1.175 -2.297 -4.447; C -3.129 -2.781 -2.963; C -2.148 3.857 2.668; C -1.792 4.822 0.390; C 3.448 -2.711 2.683; C 4.770 -0.835 1.689; H -1.056 -1.304 -6.373; H -1.209 -0.197 -4.981; H -2.631 -1.111 -5.561; H -2.441 -4.838 -3.213; H -4.015 -4.678 -2.395; H -2.513 -4.276 -1.520; H -1.455 4.545 4.603; H -0.666 5.359 3.229; H -0.223 3.680 3.645; H -3.205 5.720 -0.985; H -3.975 4.863 0.374; H -3.235 3.936 -0.962; H 3.152 -3.312 4.746; H 2.167 -1.913 4.238; H 3.911 -1.710 4.566; H 6.540 -0.883 0.435; H 5.018 -1.243 -0.425; H 5.760 -2.472 0.637; H -1.485 -3.271 -4.861; H -0.086 -2.330 -4.291; H -3.654 -2.719 -3.930; H -3.699 -2.185 -2.236; H -2.519 2.889 3.033; H -3.003 4.551 2.622; H -0.963 4.780 -0.330; H -1.664 5.730 1.001; H 2.682 -3.387 2.276; H 4.426 -3.208 2.578; H 5.323 -0.957 2.635; H 4.582 0.240 1.550"}}}, "run_times": ["r²SCAN single point on a molecule, to choose its spin, in VASP, 2 runs (55 atoms): 186 to 554 s each on 16 vCPUs (AMD EPYC, Intel Xeon).", "rev-vdW-DF2 relaxation of a crystal and its cell in VASP (220 atoms): 2,983 s on 32 vCPUs (AMD EPYC).", "single points on a crystal, up to r²SCAN+rVV10, in VASP (220 atoms): 1,506 s on 32 vCPUs (AMD EPYC).", "single points on a crystal, up to PBE0, in VASP (220 atoms): 11,830 s on 32 vCPUs (AMD EPYC).", "rev-vdW-DF2 single point on a molecule in its crystal's shape, in VASP (55 atoms): 3,006 s on 16 vCPUs (AMD EPYC).", "a search of a molecule's shapes, with the learned potential OrbMol-v2 (55 atoms): 134 s on 8 vCPUs (AMD EPYC).", "rev-vdW-DF2 relaxation of a molecule in VASP, 2 runs (55 atoms): 3,028 to 7,002 s each on 16 vCPUs (Intel Xeon).", "single points on a molecule, up to r²SCAN+rVV10, in VASP (55 atoms): 3,324 s on 16 vCPUs (AMD EPYC).", "single points on a molecule, up to PBE0, in VASP (55 atoms): 5,442 s on 16 vCPUs (Intel Xeon)."]}